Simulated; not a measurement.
{"formula": "La6SnAs2Te3", "space_group": "C2/m", "property": "relaxed structure and formation energy", "method": {"name": "r²SCAN+rVV10", "program": "dft"}, "notes": ["A learned potential took the relaxation's first steps, and DFT finished it. No distortion of lower symmetry was looked for, except any that an order of spins or orbitals brings, so the crystal may be unstable against one.", "The values with spin–orbit coupling rest on a further run, with no atom moved. All the others leave it out.", "The hull is built from a list of measured and predicted phases of these elements, in the same method. Most of those were relaxed by a learned potential and then loosely by DFT, which in a few left the potential's cell as it was.", "The states at the Fermi level are averaged over about 0.1 eV.", "A label such as La1 counts that element's sites, in the structure's order.", "Our list of phases has no other structure of this formula, so none was compared."], "structure": {"cell": {"a": 19.766, "b": 4.502, "c": 9.076, "beta": 104.02}, "sites": [["La", "4i", 0.1653, 0, 0.1002], ["La", "4i", 0.1725, 0, 0.5695], ["La", "4i", 0.4932, 0, 0.7524], ["Sn", "2a", 0, 0, 0], ["As", "4i", 0.3314, 0, 0.6637], ["Te", "2c", 0, 0, 0.5], ["Te", "4i", 0.3346, 0, 0.1682]], "relaxed_in": "r²SCAN+rVV10", "before_relaxation": {"source": "a calculated one from the Alexandria database", "space_group": "C2/m", "cell": {"a": 19.822, "b": 4.513, "c": 9.107, "beta": 104.05}, "sites": [["La", "4i", 0.1659, 0, 0.1005], ["La", "4i", 0.1726, 0, 0.5691], ["La", "4i", 0.493, 0, 0.7516], ["Sn", "2a", 0, 0, 0], ["As", "4i", 0.3314, 0, 0.6642], ["Te", "2c", 0, 0, 0.5], ["Te", "4i", 0.3349, 0, 0.1684]]}}, "values": {"formation_energy_eV_per_atom": -1.741, "energy_above_hull_meV_per_atom": 10, "cohesive_energy_eV_per_atom": 5.28, "band_gap_eV": 0.0, "states_at_fermi_level_per_eV_per_atom": 0.39, "unenhanced_sommerfeld_coefficient_mJ_per_K2_per_mol_of_atoms": 0.92, "density_g_per_cm3": 6.29, "volume_Å3_per_atom": 32.65, "magnetic_order": "none", "formation_energy_with_spin_orbit_eV_per_atom": -1.74, "band_gap_with_spin_orbit_eV": 0.0, "states_at_fermi_level_with_spin_orbit_per_eV_per_atom": 0.39, "dimensions_of_bonding": 3, "is_polar": false, "nearest_neighbours_Å": {"La–As": 3.05, "La–Sn": 3.16, "La–Te": 3.24}, "neighbours": {"La1": "2 As at 3.10 Å, 1 Sn at 3.17 Å and 3 Te (1 at 3.25 and 2 at 3.32 Å)", "La2": "3 As (1 at 3.05 and 2 at 3.08 Å) and 3 Te (2 at 3.30 and 1 at 3.31 Å) [LaAs₃Te₃ octahedron, angles 85 to 94°]", "La3": "1 As at 3.10 Å, 2 Sn at 3.16 Å and 3 Te (2 at 3.24 and 1 at 3.30 Å) [LaAsTe₃, with angles of 86, 88, 92 and 178°]", "Sn": "6 La (4 at 3.16 and 2 at 3.17 Å) [octahedron, angles 86 to 94°]", "As": "6 La (1 at 3.05, 2 at 3.08 and 3 at 3.10 Å)", "Te1": "6 La (4 at 3.24 and 2 at 3.31 Å)", "Te2": "6 La (1 at 3.25, 3 at 3.30 and 2 at 3.32 Å)"}, "lowest_mixture_of_other_formulas": [{"formula": "La2AsTe", "space_group": "R-3m", "share_of_atoms": 0.667, "formation_energy_eV_per_atom": -1.906, "structure_is_from": "Alexandria"}, {"formula": "La3SnTe2", "space_group": "C2/c", "share_of_atoms": 0.25, "formation_energy_eV_per_atom": -1.605, "structure_is_from": "Alexandria"}, {"formula": "LaSn", "space_group": "Cmcm", "share_of_atoms": 0.083, "formation_energy_eV_per_atom": -0.943, "structure_is_from": "the Materials Project"}], "energy_above_that_mixture_meV_per_atom": 10}, "notes_on_the_results": {"notes": ["Through its 2 As and 3 Te, La1 shares edges with 8 La, and corners with 9 La (La–As/Te–La 88 to 180°). Through its 3 As and 3 Te, La2 shares edges with 12 La, and corners with 6 La (La–As/Te–La 178 to 180°). Through its 1 As and 3 Te, La3 shares edges with 5 La, and corners with 10 La (La–As/Te–La 88 to 180°). That count leaves out Sn.", "The formation energy is relative to double hcp La, grey Sn, grey As and trigonal Te.", "No lower state came from starting with parallel spins."], "on_the_method": {"known_error": "On compounds with a large volume per atom in our tests, it missed measured formation enthalpies by 0.06 eV per atom and volumes by 1.7% on average. Its competing phases and elements may have used any of our builds. Put on one zero, their energies agreed within 0.13 meV per atom in nine of ten, but about one magnetic run in fifty ended in another state."}}, "run_times": {"relaxation_and_ground_state": ["The learned potential PET-MAD, first guess at the structure, which DFT may not use (12 atoms): 13 s on 4 vCPUs (AMD EPYC).", "r²SCAN+rVV10 single point (12 atoms, 24 k-points, spin-polarised): 22 s on 4 vCPUs (AMD EPYC).", "r²SCAN+rVV10 single point, 4 runs (12 atoms): from 10 s (96 k-points, light settings) to 19 s (270 k-points) on 16 vCPUs, summing to 58 s.", "r²SCAN+rVV10 relaxation (12 atoms, 96 k-points, 5 steps): 25 s on 16 vCPUs (AMD EPYC).", "r²SCAN+rVV10 single point with band energies (12 atoms, 135 k-points, bands at 196 k-points): 24 s on 16 vCPUs (AMD EPYC).", "r²SCAN+rVV10 single point with density of states (12 atoms, 80 k-points, 640-point k-mesh for the density of states): 27 s on 16 vCPUs (AMD EPYC).", "r²SCAN+rVV10+SOC single point with density of states (12 atoms, 80 k-points, 640-point k-mesh for the density of states): 2.1 min on 16 vCPUs (AMD EPYC).", "Together these used 72 vCPU-minutes."]}}